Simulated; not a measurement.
{"formula": "Zr5TiAl3", "space_group": "P6_3/mcm", "property": "orbital make-up of the electronic states", "method": {"name": "r²SCAN, with Löwdin's projections of the states", "program": "our DFT code", "known_error": "In our tests on 61 crystals, our DFT code and VASP agreed within 0.05 eV on a centre and 1 point on a share nine times in ten, but another choice of orbitals often changes a share by 10 to 60% of itself, and typically moves a centre by 0.1 eV, or by 0.3 for an early metal's d and 0.7 for a metal's p."}, "notes": ["Our DFT code projects the states on free atoms' orbitals, made orthogonal by Löwdin's method, and our own script averages over energy, so counts and shares are approximate.", "A shell's centre is the mean energy of the middle 80% of its filled states, over all its element's atoms, and its marks are the means around their 10% and 90% points. Its count includes its share of the bonds, so a formally empty shell has one too.", "Energies are from the Fermi level, and states are counted down to −17 eV. A shell may have gaps between its marks, so its centre is a mean and needn't be a level. Weight in a distant band can pull a mark far out, and the centre too.", "Densities of states are of both spins, and are converged to about 5%, except beside narrow peaks and in dips. Those at the Fermi level are averaged over about 0.1 eV, so beside a steep edge they take in its tail.", "The rest of the states lies in shells that aren't named, such as most elements' outer s, or in no orbital, as between the atoms. Most metals' empty p shells aren't projected on, so their neighbours' counts and shares take in part of that weight.", "The remaining notes are on the crystal's structure and ground state.", "r²SCAN can give a metal moments that are too large, or that the real one lacks, and can choose the wrong order."], "structure": {"cell": {"a": 8.428, "c": 5.876}, "sites": [["Zr", "4d", "1/3", "2/3", 0], ["Zr", "6g", 0.3188, 0, 0.25], ["Ti", "2b", 0, 0, 0], ["Al", "6g", 0.6567, 0, 0.25]], "relaxed_in": "r²SCAN", "starting_structure": "a calculated one from the Alexandria database"}, "values": {"filled_shells": {"Zr 4d": {"electrons_per_atom": 3.2, "centre_eV": -1.44, "lower_mark_eV": -3.9, "upper_mark_eV": -0.2}, "Ti 3d": {"electrons_per_atom": 2.8, "centre_eV": -1.22, "lower_mark_eV": -2.8, "upper_mark_eV": -0.4}, "Al 3p": {"electrons_per_atom": 2.4, "centre_eV": -2.0, "lower_mark_eV": -3.9, "upper_mark_eV": -0.6}}, "states_at_the_fermi_level_per_eV_per_atom": 0.76, "mean_states_per_eV_per_atom_in_ranges_from_the_fermi_level": {"−1.5 to 0 eV": 1.07, "−0.3 to 0 eV": 0.94, "0 to 0.3 eV": 0.58, "0 to 1.5 eV": 0.7}, "shares_at_the_fermi_level_percent": {"Zr 4d": 74, "Al 3p": 9, "Ti 3d": 9, "the rest": 8}, "states_at_the_fermi_level_per_eV_per_atom_of_its_element": {"Zr 4d": 1.02, "Ti 3d": 0.6, "Al 3p": 0.21}}, "ground_state": {"method": "r²SCAN", "program": "our DFT code", "energy_above_hull_meV_per_atom": 24, "magnetic_order": "antiferromagnetic"}, "notes_on_the_results": {"notes": ["Within 1.5 eV of the Fermi level the density of states, per eV and atom and averaged over about 0.1 eV, is highest (1.46) at −1.35 eV. It stays above half of that from −2.12 to −1.07 eV, which reaches beyond those 1.5 eV. Within 1.5 eV of the Fermi level it is lowest (0.44) at +0.30 eV."]}, "run_times": {"this_property": ["Our DFT code, r²SCAN single point with density of states (36 atoms, 90 k-points, 440-point k-mesh for the density of states, spin-polarised): 4.3 min on 16 vCPUs (AMD EPYC)."]}}